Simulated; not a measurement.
{"formula": "WS2", "space_group": "R3m", "property": "piezoelectric response", "method": {"name": "r²SCAN+rVV10, from the Berry phases and stresses of strained cells, the Born charges and the vibrations at Γ, at 0 K, with the response to a field in r²SCAN", "program": "dft", "known_error": "In our tests of r²SCAN on three crystals like wurtzite, d₃₃ was 2 to 20% from the measured one, and a soft crystal's coefficients, or those whose electrons' and atoms' parts largely cancel, can be much further off."}, "notes": ["The coefficients are the independent ones of one domain, in Voigt's notation, with x along a and y in the plane of a and b. e is for a held strain, and d for a free crystal.", "The values leave out spin–orbit coupling.", "The remaining notes are on the crystal's structure and ground state.", "The gap in r²SCAN+rVV10 is typically 20 to 30% too narrow, by our tests.", "With spin–orbit coupling a gap in r²SCAN+rVV10 is usually too narrow, so it needn't be nearer the real one than the gap without."], "caution": "Some of these results are doubtful; see the notes after them.", "structure": {"cell": {"a": 3.172, "c": 18.713}, "sites": [["W", "3a", 0, 0, 0], ["S", "3a", 0, 0, 0.2499], ["S", "3a", 0, 0, 0.4168]], "relaxed_in": "r²SCAN+rVV10", "starting_structure": "a measured one from the Crystallography Open Database"}, "values": {"largest_longitudinal_e_C_per_m2": 0.35, "largest_longitudinal_d_pC_per_N": 1.8, "largest_shear_d_pC_per_N": 3.6, "size_of_hydrostatic_d_pC_per_N": 1.7, "largest_longitudinal_g_mV_m_per_N": 36.5, "largest_thickness_coupling_k2_percent": 0.4, "largest_shear_thickness_coupling_k2_percent": 1.0, "largest_clamped_film_e31f_C_per_m2": 0.42, "largest_harvesting_figure_GPa": 1.5, "e_C_per_m2": {"e15": 0.02, "e22": -0.35, "e31": 0.0, "e33": 0.08}, "d_pC_per_N": {"d15": 0.7, "d22": -1.8, "d31": -0.1, "d33": 1.8}, "elastic_constants_GPa": {"C11": 257, "C12": 60.2, "C13": 12.8, "C33": 44.2, "C44": 15.0, "C14": 3.6}}, "ground_state": {"method": "r²SCAN+rVV10", "program": "dft", "energy_above_hull_meV_per_atom": 0, "magnetic_order": "none"}, "notes_on_the_results": {"notes": ["The longitudinal e is largest in size along (x, y, z) = (0.00, −1.00, 0.05), at +0.35 C/m². Of that, +0.31 comes from the electrons with the atoms held, and +0.04 from the atoms' shifts.", "A plate's most nearly longitudinal thickness vibration has a coupling k² of up to 0.4%, with the plate's normal along (x, y, z) = (0.00, −0.99, 0.14). Along it, the static permittivity with the cell held is 13.2, and the stiffness against stretching is 251 GPa. A shear thickness vibration's k² is up to 1.0%, with the normal along a.", "In a film that its substrate holds in the plane, the transverse coefficient e₃₁,f, which is the charge on its faces for a stretch in the plane, is up to 0.42 C/m² in size, with the film's normal along (x, y, z) = (0.00, −1.00, 0.03). The harvesting figure e₃₁,f²/ε is up to 1.5 GPa, with the normal along (x, y, z) = (0.00, −1.00, 0.06), where the film's relative permittivity is 13.4.", "In size, the largest longitudinal d is 1.8 pC/N, along (x, y, z) = (0.00, −0.99, 0.12). The largest voltage coefficient g of a plate with electrodes on its faces, which is d over the free crystal's permittivity, both along its normal, is 36.5 mV m/N, along c. The largest shear coefficient of any cut is 3.6 pC/N in size, with the field along a, and the shear in a plane that contains the field. The hydrostatic coefficient, which is the polarisation that an equal pressure on all sides gives, is 1.7 pC/N in size. For a field along the polar axis, in whichever sense gives the larger result, the least of the three principal strain coefficients is −0.1 pC/N. That is no further from zero than its error of 0.8 pC/N, so its sign isn't settled."]}, "run_times": {"this_property": ["r²SCAN+rVV10 finite-difference Γ-point phonons with their ground state (3 atoms, 338 k-points): 88 s on 4 vCPUs (AMD EPYC).", "r²SCAN DFPT permittivity and Born charges with their ground state (3 atoms, 338 k-points, 2,704-point k-mesh for the field's response in a reduced basis): 98 s on 16 vCPUs (AMD EPYC).", "r²SCAN+rVV10 single point with Berry-phase polarisation, 5 runs (3 atoms, 11×11×11 k-mesh): 14 to 24 s each on 4 vCPUs (AMD EPYC), summing to 1.8 min.", "Together these used 39 vCPU-minutes."]}}